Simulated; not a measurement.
{"formula": "FePt5Sb", "space_group": "P4/mmm", "property": "plasma frequency and Fermi velocity", "method": {"name": "r²SCAN", "program": "The DFT code and BoltzTraP2 26.3.1", "known_error": "In our tests on 28 metals, its plasma frequencies missed the measured ones by 13% in the median and were mostly too high, most of all in the magnets Fe and FeSn, at 1.7 and 2.6 times the measured."}, "notes": ["BoltzTraP2 interpolated the bands from 3756 irreducible k-points. The sums over the Fermi surface are at 300 K, without spin–orbit coupling. The plasma frequency is Drude's, unscreened. All electrons are taken to have one mean free path λ, which isn't calculated. Correlations that make electrons heavier are left out.", "These are the figures of the magnetic order that is given, and can change much with that order.", "The remaining notes are on the crystal's structure and ground state.", "r²SCAN can give a metal moments that are too large, or that the real one lacks, and can choose the wrong order."], "values": {"plasma_frequency_eV": 2.77, "rms_fermi_velocity_1e5_m_per_s": 4.03, "resistivity_times_mean_free_path_1e-16_ohm_m2": 28.7, "lowest_plasma_frequency_eV": 2.23, "highest_plasma_frequency_eV": 3.01, "resistivity_times_mean_free_path_along_best_axis_1e-16_ohm_m2": 23.1, "resistivity_times_mean_free_path_along_worst_axis_1e-16_ohm_m2": 55.7}, "structure": {"cell": {"a": 3.941, "c": 7.527}, "sites": [["Fe", "1a", 0, 0, 0], ["Pt", "1c", 0.5, 0.5, 0], ["Pt", "4i", 0, 0.5, 0.2538], ["Sb", "1d", 0.5, 0.5, 0.5]], "relaxed_in": "r²SCAN", "starting_structure": "a calculated one from the Alexandria database"}, "ground_state": {"method": "r²SCAN", "program": "dft", "energy_above_hull_meV_per_atom": 0, "magnetic_order": "antiferromagnetic"}, "notes_on_the_results": {"notes": ["The plasma frequency is 3.01 eV in the ab plane and 2.23 along c, with a root mean square of 2.77. On their own k-mesh, these sums have 0.30 states per eV and atom at the Fermi level.", "The resistivity times λ is 23.1 × 10⁻¹⁶ Ω m² in the ab plane and 55.7 along c, with a harmonic mean of 28.7."]}, "run_times": {"this_property": ["r²SCAN single point with band energies, 24 runs (14 atoms, 392 k-points, spin-polarised): from 27 s (bands at 45 k-points) to 1.8 min (bands at 320 k-points) on 16 vCPUs (AMD EPYC), summing to 29 min.", "BoltzTraP2, band interpolation and Boltzmann transport, 5 runs (14 atoms): from 6 s (18 bands, 45 irreducible k-points) to 28 s (20 bands, 1,467 irreducible k-points) on 4 vCPUs (AMD EPYC), summing to 61 s.", "BoltzTraP2, band interpolation and Boltzmann transport (14 atoms, 20 bands, 3,756 irreducible k-points): 1.9 min on 32 vCPUs (AMD EPYC).", "Together these used 8.7 vCPU-hours."]}}